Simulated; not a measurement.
{"subject": "Diffusion of one Co adatom on two layers of pseudomorphic Pd on Mo(110)", "series": ["Adatoms on two layers of pseudomorphic Pd on Mo(110), in which the adatom changes", "Co adatoms on Mo(110), with a pseudomorphic cap beneath them, in which the cap changes"], "substrate": "The cell has Mo₄₈Pd₃₂ and one adatom, in 10.89 × 10.89 Å at 109°, and is 24.4 Å high. It was cut from the bcc crystal (a = 3.143 Å in r²SCAN+rVV10), with close-packed rows along x, and its lowest 32 atoms are held. The added element's arrangement is a chosen model, begun on the sites that continue the metal's own stacking, and wasn't compared with others, such as mixed, clustered or misfitted ones. The clean slab was relaxed in each semilocal method, also from one random shake, after which it distorted by up to 0.47 Å in r²SCAN+rVV10 (which lowers the cell by 0.94 eV). Each method keeps its own lowest structure, and the others' began from r²SCAN+rVV10's. The lowest site's slab was also relaxed without its adatom. That found nothing lower in r²SCAN+rVV10, PBEsol and RPBE, though in r²SCAN+rVV10, PBEsol and RPBE the whole top layer has moved with the adatom on it, which may depend on the cell's size. No other reconstruction was tried, whatever the real face does.", "method": {"r²SCAN+rVV10": "Plane-wave PAW in the DFT code, with a cutoff of 510 eV (the middle of a smooth one), 3 × 3 k-points centred on Γ, Gaussian smearing of 0.15 eV extrapolated to zero, and a dipole correction. Spin is collinear, with a free moment. Each site and saddle is converged to 0.03 eV/Å on DFT's own forces, and each saddle's DFT curvature along its path is negative or nearly zero, unless a doubt says otherwise. Forces had an SCF tolerance of 1e-6 eV an atom, which is looser than the default. Each energy had the default, and the program's search for lower electronic states.", "PBEsol": "Converged in the same way at its own lattice constant (-0.4%), with a cutoff of 420 eV. Its points began at r²SCAN+rVV10's, and it had no search of its own for other sites or paths.", "RPBE": "Converged in the same way at its own lattice constant (+1.0%), with a cutoff of 420 eV. Its points began at r²SCAN+rVV10's, and it had no search of its own for other sites or paths.", "search": "The learned potential PET-OMat-S v1.0.0, corrected to this case's 48 r²SCAN+rVV10 points, proposed the structures. From 9 unlike places it found 2 sites and traced 4 paths between sites, and 6 exchanges with one surface atom, of which DFT followed the lowest if it came within about 0.6 eV of the hops. Every energy here is DFT's, but which sites a saddle joins, and the stability of each point in other directions, rest on that corrected potential.", "left_out": "The energies have no zero-point or thermal part, and no spin–orbit coupling. The cell is neutral, and the surface has no defects but those named."}, "known_errors": ["No measurement on a strained, capped, alloyed or partly covered metal was compared. Against 87 measured barriers on flat faces, mostly of metals, r²SCAN+rVV10's median error is 26% (0.08 eV), more often too high than too low, which misses our mark of 20%. Between cases that share an adatom or a substrate and differ by over 0.1 eV, it has the right order in 169 of 186 pairs, with a mean error of 47% of the mean difference. The measurements have errors too, and those of different laboratories sometimes differ severalfold. On the 67 that all three have, the median errors are 25% in r²SCAN+rVV10, 26% in PBEsol and 19% in RPBE.", "Against 26 measured adsorption energies of metal atoms, nearly all on metals, r²SCAN+rVV10's median error is 26% (0.53 eV; always guessing the measured median gives 15%), and it binds too strongly in 21. That misses our mark of 10%.", "A harder search from other starts, begun on another potential, was made for 24 random cases of this sort. It changed none of 31 barriers by over 0.03 eV, and 2 more had a value in only one of the searches. Rearranged structures are only met by chance, and it met one over 0.1 eV below the usual search's lowest in 1 of those cases. In one its lowest site was 1.6 eV (20%) higher.", "In 15 random cases on flat metals, two more layers with a finer k-mesh and more vacuum changed barriers by a mean of 0.01 eV (2% of their mean size) and at most 0.03 eV, and adsorption energies by a mean of 0.04 eV (1% or less of their mean size) and at most 0.14 eV. In 1 case the larger cell gave no barrier. In one more the two cells' lowest sites were unlike structures, 2.8 eV apart.", "In 11 random cases on flat metals, a wider cell changed barriers by a mean of 0.01 eV (3% of their mean size) and at most 0.07 eV, and adsorption energies by a mean of 0.04 eV (1% of their mean size) and at most 0.11 eV. In one more the two cells' lowest sites were unlike structures, 1.1 eV apart."], "meanings": "An adsorption energy is from the clean slab and the free atom, and is negative where the atom binds. A barrier for hopping is the highest saddle on the lowest route that was found from the adatom's lowest site to a copy of it, less that site's energy. A structure counts as rearranged, and not as a site, if an atom of the slab has left its place, or if the adatom lies over 2 Å below where it would touch the slab from above (by covalent radii). In an exchange the adatom takes a surface atom's place, and that atom becomes the adatom. Its barrier also counts from the lowest site.", "doubts": ["Some of these results are doubtful; see the notes after them."], "energies_eV": {"barrier for hopping, in the easiest direction": {"r²SCAN+rVV10": 0.64, "PBEsol": 0.792, "RPBE": 0.613}, "barrier for exchange with a surface atom": {"r²SCAN+rVV10": 0.678, "PBEsol": 0.524, "RPBE": 0.706}, "adsorption energy": {"r²SCAN+rVV10": -4.029, "PBEsol": -4.475, "RPBE": -3.246}, "adsorption energy in the rearranged structure": {"r²SCAN+rVV10": -4.029}}, "agreement_between_methods": ["The barrier for hopping spans 0.179 eV among these 3 methods, or 26% of their mean size.", "The adsorption energy spans 1.229 eV among these 3 methods, or 31% of their mean size.", "Of the easiest hop and exchange, the easiest hop is lower in r²SCAN+rVV10 and RPBE, while exchange is lower in PBEsol.", "They agree on the sign of each energy that more than one of them gives."], "rates_per_second": {"about": "At 25, 100, 250 and 400 °C, for crossing one copy of that saddle from the site that its barrier counts from, by transition-state theory with no tunnelling or recrossing. Every method takes r²SCAN+rVV10's prefactors, which treat the adatom alone, on a held slab, as a quantum harmonic oscillator. The prefactors haven't been checked against measurements, and an error of 0.1 eV in a barrier changes a rate 49-fold at 25 °C and 5.6-fold at 400 °C.", "hopping, in the easiest direction": {"prefactor": "3.8e12, 3.8e12, 3.8e12, 3.8e12 (from vibrations of 4.2, 5.2 and 5.5 THz at the site, and 5.0 and 6.4 THz across the saddle)", "r²SCAN+rVV10": "5.8e1, 8.6e3, 2.6e6, 6.1e7", "PBEsol": "1.6e-1, 7.6e1, 8.8e4, 4.4e6", "RPBE": "1.6e2, 2.0e4, 4.7e6, 9.7e7", "fastest_over_slowest": "1.1e3, 2.6e2, 53, 22"}, "exchange with a surface atom": {"prefactor": "3.8e12, 3.8e12, 3.8e12, 3.8e12 (assumed to be that for hopping in the easiest direction, so these rates may be tenfold off or more)", "r²SCAN+rVV10": "1.3e1, 2.6e3, 1.1e6, 3.2e7", "PBEsol": "5.3e3, 3.2e5, 3.4e7, 4.5e8", "RPBE": "4.4e0, 1.1e3, 5.9e5, 1.9e7", "fastest_over_slowest": "1.2e3, 2.9e2, 57, 23"}}, "routes_in_r²SCAN+rVV10": {"barrier for hopping, in the easiest direction": "Routes of this height span the whole plane. On the corrected potential one of them has 2 moves, of 2.2 and 0.7 Å, and advances by (2.7, 0.0) Å.", "barrier for exchange with a surface atom": "On the corrected potential the Pd atom that is pushed out ends 2.9 Å from where the adatom was, along [001]."}, "sites_and_saddles_in_r²SCAN+rVV10": {"lowest site": {"nearest_neighbours_A": "2 Pd at 2.40, 1 Pd at 2.47, 1 Pd at 2.49", "height_over_the_clean_slab's_outermost_atom_A": 1.46, "most_displaced_atom_of_the_slab": "Pd, by 0.89 Å", "adatom's_Bader_charge_e": 0.53, "adatom's_Hirshfeld_moment_muB": 2.46, "cell's_moment_muB": 3.04, "change_in_the_work_function_eV": -0.36, "atoms_around_the_adatom_A": "Co 0.00 0.00 0.00; Pd 1.24 1.52 -1.37; Pd -1.21 -1.47 -1.46; Pd -1.58 1.33 -1.34; Pd 1.58 -1.26 -1.46; Pd -0.17 0.21 -3.52; Pd -0.05 -3.92 -1.42; Pd 0.00 3.93 -1.45"}, "saddle of the hop": {"energy_over_the_lowest_site_eV": 0.64, "nearest_neighbours_A": "1 Pd at 2.33, 1 Pd at 2.34, 1 Pd at 2.78", "height_over_the_clean_slab's_outermost_atom_A": 1.66, "most_displaced_atom_of_the_slab": "Pd, by 0.78 Å", "adatom's_Bader_charge_e": 0.53, "adatom's_Hirshfeld_moment_muB": 2.52, "cell's_moment_muB": 3.12, "change_in_the_work_function_eV": -0.54, "adatom's_rough_share_of_the_motion_along_the_path": 0.9, "atoms_around_the_adatom_A": "Co 0.00 0.00 0.00; Pd -1.49 0.11 -1.79; Pd 1.62 -0.21 -1.67; Pd 0.48 2.27 -1.53; Pd -0.31 -2.37 -1.57; Pd -2.24 2.70 -1.68; Pd 2.41 -2.79 -1.61; Pd 0.27 -1.14 -3.88"}, "saddle of the exchange": {"energy_over_the_lowest_site_eV": 0.678, "nearest_neighbours_A": "1 Pd at 2.23, 1 Pd at 2.30, 1 Pd at 2.37, 1 Pd at 2.38, 1 Pd at 2.57", "height_over_the_clean_slab's_outermost_atom_A": 0.29, "most_displaced_atom_of_the_slab": "Pd, by 1.56 Å, with its neighbours 1 Co at 2.23, 1 Pd at 2.49, 1 Pd at 2.55, 1 Pd at 2.60 Å", "adatom's_Bader_charge_e": 0.51, "adatom's_Hirshfeld_moment_muB": 2.34, "cell's_moment_muB": 3.36, "change_in_the_work_function_eV": -0.07, "adatom's_rough_share_of_the_motion_along_the_path": 0.39, "atoms_around_the_adatom_A": "Co 0.00 0.00 0.00; Pd -1.25 -1.83 0.25; Pd 2.22 -0.57 -0.18; Pd 0.93 2.16 -0.25; Pd -1.87 1.45 -0.21; Pd -0.42 0.65 -2.45; Pd 0.57 -1.91 -2.26; Pd 2.28 0.81 -2.49; Pd -3.54 -0.82 -0.23; Pd -2.16 -1.86 -2.41; Pd -0.15 -4.02 -0.23; Pd 2.42 -3.22 -0.34; Pd 3.63 1.84 -0.25; Pd -3.15 0.69 -2.50"}, "end of the exchange": {"nearest_neighbours_A": "1 Pd at 2.37, 2 Pd at 2.55, 1 Pd at 2.63, 1 Pd at 2.73, 1 Pd at 2.75, 1 Pd at 2.82, 1 Pd at 2.83", "height_over_the_clean_slab's_outermost_atom_A": -0.01, "most_displaced_atom_of_the_slab": "Pd, by 2.18 Å, with its neighbours 1 Co at 2.37, 1 Pd at 2.63, 1 Pd at 2.64, 1 Pd at 2.65 Å", "place": "in the place of the atom that it pushed out", "adatom's_Bader_charge_e": 0.55, "adatom's_Hirshfeld_moment_muB": 2.37, "cell's_moment_muB": 3.08, "change_in_the_work_function_eV": -0.31, "atoms_around_the_adatom_A": "Co 0.00 0.00 0.00; Pd -1.12 -1.31 1.62; Pd 2.55 -0.13 0.09; Pd 0.20 1.28 -2.20; Pd -1.32 2.27 0.02; Pd 1.40 2.35 0.02; Pd 1.25 -1.26 -2.10; Pd 0.31 -2.81 -0.01; Pd -1.48 -1.26 -2.06; Pd -2.89 -0.11 0.10; Pd -2.53 1.27 -2.20; Pd -2.48 -2.89 -0.02; Pd 2.92 1.26 -2.20; Pd 3.02 -2.82 -0.02"}, "other site 1": {"energy_over_the_lowest_site_eV": 0.034, "place": "a long bridge (the lattice's own site)", "nearest_neighbours_A": "2 Pd at 2.39, 1 Pd at 2.48, 1 Pd at 2.51", "height_over_the_clean_slab's_outermost_atom_A": 1.45, "most_displaced_atom_of_the_slab": "Pd, by 0.35 Å", "adatom's_Bader_charge_e": 0.53, "adatom's_Hirshfeld_moment_muB": 2.46, "cell's_moment_muB": 3.0, "change_in_the_work_function_eV": -0.36, "atoms_around_the_adatom_A": "Co 0.00 0.00 0.00; Pd -1.13 -1.55 -1.42; Pd 1.08 1.58 -1.42; Pd 1.67 -1.19 -1.39; Pd -1.68 1.19 -1.43; Pd 0.19 -0.14 -3.54"}, "rearranged structure": {"energy_over_the_lowest_site_eV": 0.0, "nearest_neighbours_A": "2 Pd at 2.40, 1 Pd at 2.46, 1 Pd at 2.49", "height_over_the_clean_slab's_outermost_atom_A": 1.45, "most_displaced_atom_of_the_slab": "Pd, by 2.31 Å, with its neighbours 1 Pd at 2.67, 2 Pd at 2.69, 1 Pd at 2.73, 1 Pd at 2.76, 1 Pd at 2.82, 1 Pd at 2.83, 1 Pd at 2.91 Å", "adatom's_Bader_charge_e": 0.53, "adatom's_Hirshfeld_moment_muB": 2.46, "cell's_moment_muB": 3.04, "change_in_the_work_function_eV": -0.36, "atoms_around_the_adatom_A": "Co 0.00 0.00 0.00; Pd 1.26 1.51 -1.37; Pd -1.22 -1.46 -1.46; Pd -1.58 1.34 -1.34; Pd 1.57 -1.27 -1.45; Pd -0.17 0.22 -3.51; Pd -0.05 -3.92 -1.42; Pd 0.01 3.93 -1.45"}}, "clean_surface": {"work_function_eV": {"r²SCAN+rVV10": 5.3, "PBEsol": 5.35, "RPBE": 5.06}, "top_layer's_d_band_centre_from_the_Fermi_level_eV": {"r²SCAN+rVV10": {"Pd": -1.67}}}, "free_atom": {"moment_muB": {"r²SCAN+rVV10": 3.0, "PBEsol": 3.0, "RPBE": 3.0}}, "notes_on_the_results": {"doubts": ["At the lowest site an atom far from the adatom has moved by 0.8 Å, so its energy probably depends on the cell's size.", "At the saddle of the hop an atom far from the adatom has moved by 0.7 Å, so its energy probably depends on the cell's size.", "At the saddle of the exchange an atom far from the adatom has moved by 0.8 Å, so its energy probably depends on the cell's size."]}, "run_times": ["r²SCAN+rVV10 relaxation of a bulk metal in the DFT code (1 atoms): 9 s on 8 vCPUs (AMD EPYC).", "r²SCAN+rVV10 relaxation of a clean slab (80 atoms): 686 s on 16 vCPUs (AMD EPYC).", "search for sites and paths on the learned potential PET-OMat-S v1.0.0 (81 atoms): 569 s on 8 vCPUs (AMD EPYC).", "r²SCAN+rVV10 single points that steer the search in the DFT code, 16 runs (81 atoms): 20 to 47 s each on one H100.", "search for sites and paths on the learned potential PET-OMat-S v1.0.0, corrected to the DFT points so far, 5 runs (81 atoms): 256 to 939 s each on 8 vCPUs (AMD EPYC, Intel Xeon).", "r²SCAN+rVV10 points that settle a minimum, and its search for lower states, in the DFT code, 4 runs (81 atoms): 54 to 166 s each on one H100.", "r²SCAN+rVV10 points that settle a saddle, and its search for lower states, in the DFT code, 2 runs (81 atoms): 77 to 109 s each on one H100.", "r²SCAN+rVV10 single point of a clean slab, with the search for lower states, in the DFT code, 2 runs (80 atoms): 45 to 46 s each on one H100.", "r²SCAN+rVV10 states of a free atom in the DFT code (1 atoms): 152 s on 8 vCPUs (AMD EPYC).", "r²SCAN+rVV10 single points for the adatom's vibrations in the DFT code, 2 runs (81 atoms): 62 to 93 s each on one H100.", "PBEsol relaxation of a bulk metal in the DFT code (1 atoms): 7 s on 8 vCPUs (AMD EPYC).", "PBEsol relaxation of a clean slab, 2 runs (80 atoms): 36 to 327 s each on 16 vCPUs (AMD EPYC).", "PBEsol single point of a clean slab, with the search for lower states, in the DFT code (80 atoms): 518 s on 16 vCPUs (AMD EPYC).", "PBEsol states of a free atom in the DFT code (1 atoms): 26 s on 8 vCPUs (AMD EPYC).", "PBEsol points that settle a minimum, and its search for lower states, in the DFT code, 2 runs (81 atoms): 34 to 41 s each on one H100.", "PBEsol points that settle a saddle, and its search for lower states, in the DFT code, 2 runs (81 atoms): 46 to 59 s each on one H100.", "RPBE relaxation of a bulk metal in the DFT code (1 atoms): 7 s on 8 vCPUs (AMD EPYC).", "RPBE relaxation of a clean slab, 2 runs (80 atoms): 45 to 316 s each on 16 vCPUs (AMD EPYC).", "RPBE single point of a clean slab, with the search for lower states, in the DFT code (80 atoms): 521 s on 16 vCPUs (AMD EPYC).", "RPBE states of a free atom in the DFT code (1 atoms): 30 s on 8 vCPUs (AMD EPYC).", "RPBE points that settle a minimum, and its search for lower states, in the DFT code, 2 runs (81 atoms): 30 to 47 s each on one H100.", "RPBE points that settle a saddle, and its search for lower states, in the DFT code, 2 runs (81 atoms): 48 to 63 s each on one H100.", "r²SCAN+rVV10 relaxation of a clean slab (80 atoms): 21 s on one H100.", "PBEsol relaxation of a clean slab (80 atoms): 14 s on one H100.", "PBEsol single point of a clean slab, with the search for lower states, in the DFT code (80 atoms): 22 s on one H100.", "RPBE relaxation of a clean slab (80 atoms): 26 s on one H100.", "RPBE single point of a clean slab, with the search for lower states, in the DFT code (80 atoms): 34 s on one H100."]}